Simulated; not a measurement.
{"formula": "Sc4TaFe19P12", "space_group": "Pm", "property": "relaxed structure and formation energy", "method": {"name": "r²SCAN", "program": "dft", "known_error": "On magnetic metals in our tests, it missed measured formation enthalpies by 0.08 eV per atom and volumes by 2% on average. Its competing phases and elements may have used any of our builds. Put on one zero, their energies agreed within 0.13 meV per atom in nine of ten, but about one magnetic run in fifty ended in another state."}, "notes": ["A learned potential took the relaxation's first steps, and DFT finished it. No distortion of lower symmetry was looked for, except any that an order of spins or orbitals brings, so the crystal may be unstable against one.", "The values with spin–orbit coupling rest on a further run, with no atom moved and the spins started along c. All the others leave it out.", "The hull is built from a list of measured and predicted phases of these elements, in the same method. Most of those were relaxed by a learned potential and then loosely by DFT, which in a few left the potential's cell as it was.", "In our tests the cohesive energies of 22 transition metals missed by 0.4 eV per atom on average, and a compound carries its elements' errors in proportion.", "The states at the Fermi level are averaged over about 0.1 eV.", "A label such as Sc1 counts that element's sites, in the structure's order.", "Our list of phases has no other structure of this formula, so none was compared.", "The relaxed crystal is itself among the listed phases, one from the Materials Project.", "r²SCAN puts the magnetic metals Cr, Fe and Co too low in energy beside many of their compounds, so one that has been made can seem unstable, most of all where that element is among its competing phases. In our tests, the formation energies of CoSb, Co₂P, Zr₂Co, HfCo₂, FeGe, FeSi and Cr₃Si lay about 0.1 to 0.2 eV per atom above measured ones, but those of Pt's alloys with Cr or Fe (CrPt₃, FePt, FePt₃ and Fe₃Pt) lay about as far below.", "In square sheets of Fe in tetrahedra, r²SCAN gives moments that are too large, and often a gap. Real crystals with such sheets are mostly metals, with smaller moments or, as in FeSe and LiFeAs, no magnetic order.", "r²SCAN can give a metal moments that are too large, or that the real one lacks, and can choose the wrong order."], "values": {"formation_energy_eV_per_atom": -0.639, "energy_above_hull_meV_per_atom": 0, "cohesive_energy_eV_per_atom": 4.9, "band_gap_eV": 0.0, "states_at_fermi_level_per_eV_per_atom": 0.41, "unenhanced_sommerfeld_coefficient_mJ_per_K2_per_mol_of_atoms": 0.97, "density_g_per_cm3": 6.65, "volume_Å3_per_atom": 12.44, "magnetic_order": "ferrimagnetic", "kind_of_order_is_decided_in_this_method": true, "net_moment_μB_per_formula_unit": 3.76, "formation_energy_with_spin_orbit_eV_per_atom": -0.639, "band_gap_with_spin_orbit_eV": 0.0, "states_at_fermi_level_with_spin_orbit_per_eV_per_atom": 0.41, "dimensions_of_bonding": 3, "is_polar": true, "nearest_neighbours_Å": {"Fe–P": 2.16, "Ta–P": 2.52, "Sc–P": 2.72}, "neighbours": {"Sc1": "6 P (2 at 2.75, 2 at 2.77 and 2 at 2.82 Å), 11 Fe at 2.95 to 3.55 Å, 1 Ta at 3.48 Å and 2 Sc at 3.56 Å [ScP₆ trigonal prism]", "Sc2 and Sc3": "6 P at 2.73 to 2.77 Å, 11 Fe at 2.87 to 3.46 Å and 2 Sc at 3.56 Å [ScP₆ trigonal prism; 1 more P at 3.57 Å]", "Sc4": "6 P (2 at 2.72, 2 at 2.73 and 2 at 2.77 Å), 12 Fe at 2.95 to 3.51 Å and 2 Sc at 3.56 Å [ScP₆ trigonal prism]", "Ta": "5 P (1 at 2.52, 2 at 2.59 and 2 at 2.61 Å), 8 Fe (1 at 2.66, 3 at 2.71 and 4 at 2.80 Å) and 1 Sc at 3.48 Å [1 more P at 3.27 Å]", "Fe1, Fe5, Fe8 and Fe13": "4 P at 2.30 to 2.40 Å, 5 Fe at 2.49 to 2.78 Å and 3 Sc at 3.04 to 3.28 Å [FeP₄ tetrahedron, angles 96 to 117°]", "Fe2 and Fe17": "5 P at 2.29 to 2.54 Å and 8 Fe at 2.69 to 2.81 Å", "Fe3": "4 P (1 at 2.18, 2 at 2.21 and 1 at 2.25 Å), 4 Fe (2 at 2.56 and 2 at 2.58 Å), 1 Ta at 2.71 Å and 3 Sc (2 at 2.87 and 1 at 3.03 Å) [FeP₄ tetrahedron]", "Fe4": "4 P (1 at 2.20, 2 at 2.21 and 1 at 2.22 Å), 6 Fe (2 at 2.52, 2 at 2.53 and 2 at 2.62 Å), 1 Ta at 2.66 Å and 1 Sc at 2.96 Å [FeP₄ tetrahedron]", "Fe6 and Fe12": "4 P at 2.16 to 2.28 Å, 5 Fe at 2.53 to 2.74 Å and 3 Sc at 2.95 to 3.09 Å [FeP₄ tetrahedron, angles 103 to 116°]", "Fe7": "4 P (1 at 2.24, 1 at 2.32 and 2 at 2.36 Å), 5 Fe (2 at 2.51, 1 at 2.69 and 2 at 2.87 Å) and 3 Sc (2 at 3.10 and 1 at 3.22 Å) [FeP₄ tetrahedron, angles 98 to 115°]", "Fe9 and Fe19": "4 P at 2.26 to 2.30 Å, 7 Fe at 2.49 to 2.81 Å and 1 Sc at 3.02 to 3.06 Å [FeP₄ tetrahedron, angles 95 to 118°]", "Fe10 and Fe11": "4 P at 2.32 to 2.44 Å, 3 Fe at 2.52 to 2.71 Å, 2 Ta at 2.80 Å and 3 Sc at 3.00 to 3.27 Å [FeP₄ tetrahedron, angles 96 to 117°]", "Fe14": "4 P (2 at 2.17, 1 at 2.24 and 1 at 2.25 Å), 5 Fe (2 at 2.52, 2 at 2.58 and 1 at 2.68 Å), 2 Ta at 2.71 Å and 1 Sc at 2.88 Å [FeP₄ tetrahedron, angles 105 to 111°]", "Fe15": "4 P (1 at 2.17, 1 at 2.19 and 2 at 2.21 Å), 5 Fe (2 at 2.53, 1 at 2.57 and 2 at 2.62 Å) and 3 Sc (2 at 2.88 and 1 at 3.02 Å) [FeP₄ tetrahedron]", "Fe16": "5 P (1 at 2.39, 2 at 2.52 and 2 at 2.71 Å) and 8 Fe at 2.57 to 2.87 Å [1 more P at 3.22 Å]", "Fe18": "4 P (1 at 2.31, 2 at 2.35 and 1 at 2.36 Å), 5 Fe (4 at 2.51 and 1 at 2.76 Å) and 3 Sc (2 at 3.09 and 1 at 3.13 Å) [FeP₄ tetrahedron, angles 99 to 116°]", "P1, P3 and P10": "7 Fe at 2.17 to 2.52 Å and 2 Sc at 2.72 to 2.77 Å", "P2": "7 Fe (5 at 2.17 to 2.25 and 2 at 2.71 Å) and 2 Sc at 2.73 Å", "P4, P5, P11 and P12": "7 Fe at 2.16 to 2.54 Å and 2 Sc at 2.73 to 2.82 Å", "P6": "6 Fe at 2.32 to 2.40 Å, 1 Ta at 2.52 Å and 2 Sc at 2.77 Å", "P7": "7 Fe at 2.27 to 2.51 Å and 2 Sc at 2.74 Å", "P8 and P9": "5 Fe at 2.19 to 2.44 Å, 2 Ta at 2.59 to 2.61 Å and 2 Sc at 2.75 Å"}, "shortest_distances_of_other_pairs_Å": {"Ta–Ta": 3.56}, "lowest_mixture_of_other_formulas": [{"formula": "Fe3P", "space_group": "I-4", "share_of_atoms": 0.611, "formation_energy_eV_per_atom": -0.264, "structure_is_from": "the Materials Project"}, {"formula": "ScP", "space_group": "Fm-3m", "share_of_atoms": 0.222, "formation_energy_eV_per_atom": -1.693, "structure_is_from": "the Materials Project"}, {"formula": "TaFeP", "space_group": "Pnma", "share_of_atoms": 0.083, "formation_energy_eV_per_atom": -0.732, "structure_is_from": "the Materials Project"}, {"formula": "FeP", "space_group": "Pnma", "share_of_atoms": 0.083, "formation_energy_eV_per_atom": -0.45, "structure_is_from": "the Materials Project"}], "energy_above_that_mixture_meV_per_atom": -3}, "structure": {"cell": {"a": 10.365, "b": 3.559, "c": 12.146, "beta": 91.79}, "sites": [["Sc", "1a", 0, 0, 0], ["Sc", "1a", 0.3352, 0, 0.5036], ["Sc", "1b", 0.4843, 0.5, 0.0809], ["Sc", "1b", 0.8173, 0.5, 0.5764], ["Ta", "1a", 0.2045, 0, 0.7779], ["Fe", "1a", 0.0332, 0, 0.4846], ["Fe", "1a", 0.1302, 0, 0.2736], ["Fe", "1a", 0.2913, 0, 0.9903], ["Fe", "1a", 0.453, 0, 0.7284], ["Fe", "1a", 0.4973, 0, 0.2852], ["Fe", "1a", 0.6271, 0, 0.4653], ["Fe", "1a", 0.6899, 0, 0.9725], ["Fe", "1a", 0.8098, 0, 0.7791], ["Fe", "1a", 0.8715, 0, 0.2236], ["Fe", "1b", -0.0017, 0.5, 0.8016], ["Fe", "1b", 0.1266, 0.5, 0.6104], ["Fe", "1b", 0.1893, 0.5, 0.1118], ["Fe", "1b", 0.3261, 0.5, 0.2996], ["Fe", "1b", 0.3797, 0.5, 0.8588], ["Fe", "1b", 0.5279, 0.5, 0.5963], ["Fe", "1b", 0.6241, 0.5, 0.7941], ["Fe", "1b", 0.6911, 0.5, 0.3052], ["Fe", "1b", 0.786, 0.5, 0.0949], ["Fe", "1b", 0.9486, 0.5, 0.358], ["P", "1a", 0.3107, 0, 0.1698], ["P", "1a", 0.4845, 0, 0.9099], ["P", "1a", 0.6402, 0, 0.6484], ["P", "1a", 0.6633, 0, 0.1615], ["P", "1a", 0.8225, 0, 0.4063], ["P", "1a", 0.9914, 0, 0.6723], ["P", "1b", 0.1581, 0.5, 0.4186], ["P", "1b", 0.1826, 0.5, 0.9315], ["P", "1b", 0.3411, 0.5, 0.6764], ["P", "1b", 0.5062, 0.5, 0.418], ["P", "1b", 0.8162, 0.5, 0.9073], ["P", "1b", 0.9968, 0.5, 0.175]], "relaxed_in": "r²SCAN", "before_relaxation": {"source": "a calculated one from the Materials Project", "space_group": "Pm", "cell": {"a": 10.196, "b": 3.607, "c": 11.746, "beta": 90.48}, "sites": [["Sc", "1a", 0, 0, 0], ["Sc", "1a", 0.3408, 0, 0.4957], ["Sc", "1b", 0.4968, 0.5, 0.0877], ["Sc", "1b", 0.8336, 0.5, 0.5832], ["Ta", "1a", 0.2146, 0, 0.7814], ["Fe", "1a", 0.0419, 0, 0.4906], ["Fe", "1a", 0.1268, 0, 0.2819], ["Fe", "1a", 0.2983, 0, 0.9962], ["Fe", "1a", 0.4612, 0, 0.7248], ["Fe", "1a", 0.5126, 0, 0.2817], ["Fe", "1a", 0.6407, 0, 0.4665], ["Fe", "1a", 0.6998, 0, 0.9703], ["Fe", "1a", 0.8208, 0, 0.7815], ["Fe", "1a", 0.8807, 0, 0.2237], ["Fe", "1b", 0.0089, 0.5, 0.8015], ["Fe", "1b", 0.1342, 0.5, 0.6106], ["Fe", "1b", 0.1979, 0.5, 0.1224], ["Fe", "1b", 0.3271, 0.5, 0.3042], ["Fe", "1b", 0.3875, 0.5, 0.8598], ["Fe", "1b", 0.5438, 0.5, 0.5903], ["Fe", "1b", 0.6259, 0.5, 0.803], ["Fe", "1b", 0.7114, 0.5, 0.3033], ["Fe", "1b", 0.794, 0.5, 0.0913], ["Fe", "1b", 0.9555, 0.5, 0.3594], ["P", "1a", 0.3199, 0, 0.1857], ["P", "1a", 0.4969, 0, 0.9093], ["P", "1a", 0.6574, 0, 0.6578], ["P", "1a", 0.6786, 0, 0.1632], ["P", "1a", 0.8391, 0, 0.4053], ["P", "1a", 0.9996, 0, 0.6791], ["P", "1b", 0.1588, 0.5, 0.4178], ["P", "1b", 0.1836, 0.5, 0.935], ["P", "1b", 0.3485, 0.5, 0.6708], ["P", "1b", 0.5199, 0.5, 0.3999], ["P", "1b", 0.8181, 0.5, 0.8987], ["P", "1b", 0.9971, 0.5, 0.1778]]}}, "notes_on_the_results": {"notes": ["Through their 6 P, Sc1 and Sc2 each share faces with 2 Sc, edges with 1 Ta and 11 Fe, and corners with 2 Ta and 16 Fe. Through its 6 P, Sc3 shares faces with 2 Sc, edges with 12 Fe, and corners with 18 Fe. Through its 6 P, Sc4 shares faces with 2 Sc, edges with 12 Fe, and corners with 2 Ta and 16 Fe. Through its 5 P, Ta shares edges with 2 Sc, 2 Ta and 8 Fe, and corners with 6 Sc and 10 Fe. Through its 4 to 5 P, each Fe shares edges with 1 to 3 Sc, 0 to 2 Ta and 3 to 10 Fe, and corners with 2 to 6 Sc, 0 to 2 Ta and 8 to 14 Fe (Fe–P–Fe 96 to 145°).", "The formation energy is relative to hcp Sc (ferromagnetic in r²SCAN, unlike the real metal; the moments lower that metal by about 40 meV per Sc atom), bcc Ta, ferromagnetic bcc Fe and black P (measured enthalpies usually start from red P or else from white P, which lies higher).", "Against the structure on which the magnetic orders were first compared, the lowest one's relaxation shifts atoms by up to 0.14 Å."]}, "run_times": {"relaxation_and_ground_state": ["The learned potential PET-OMat, first guess at the structure, which DFT may not use (36 atoms): 10 s on 4 vCPUs (AMD EPYC).", "r²SCAN single point, 2 runs (36 atoms, 24 k-points, spin-polarised): 12 to 17 min each on 16 vCPUs (Intel Xeon).", "r²SCAN single point, 2 runs (36 atoms, 108 k-points, spin-polarised, light settings): 14 to 17 min each on 32 vCPUs (Intel Xeon).", "r²SCAN relaxation, 13 runs: from 1.7 min (36 atoms, 96 k-points, 7 steps) to 70 min (72 atoms, 48 k-points, spin-polarised, 35 steps) on 16 vCPUs (Intel Xeon), summing to 3.2 h.", "r²SCAN single point, 83 runs: from 42 s (36 atoms, 108 k-points, light settings) to 16 min (72 atoms, 48 k-points, spin-polarised, light settings) on 16 vCPUs (Intel Xeon), summing to 7.6 h.", "r²SCAN single point, with its SCF unconverged, 2 runs (36 atoms, 108 k-points, spin-polarised, light settings): 20 to 21 min each on 16 vCPUs (Intel Xeon).", "r²SCAN single point with band energies (36 atoms, 200 k-points, bands at 159 k-points, spin-polarised): 6.7 min on 16 vCPUs (Intel Xeon).", "r²SCAN single point with density of states (36 atoms, 48 k-points, 384-point k-mesh for the density of states, spin-polarised): 2.3 min on 16 vCPUs (Intel Xeon).", "r²SCAN+SOC single point with density of states (36 atoms, 48 k-points, 384-point k-mesh for the density of states): 23 min on 16 vCPUs (Intel Xeon).", "Together these used 216 vCPU-hours."]}}